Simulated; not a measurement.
{"title": "Selective deposition: RuO₄ [ruthenium tetroxide] on a layer of the inhibitor CF₃COOH [trifluoroacetic acid] on bare Cu(111)", "layer": {"each_molecule_binds_by": "CF₃COOH → C₂O₂F₃* + ½ H₂", "molecules_in_the_full_cell": 9, "molecules_per_nm2": 6.1, "note": "The layer is taken as given here, whether or not it would form and last at a process's temperature."}, "notation": "A star marks what is bound to the surface, and an inhibitor's group is written as its formula in square brackets.", "series": [{"series": "Selective deposition: RuO₄ [ruthenium tetroxide] on a layer of CF₃COOH [trifluoroacetic acid] on each surface", "what_changes": "the surface"}, {"series": "Selective deposition: each precursor on a layer of CF₃COOH [trifluoroacetic acid] on bare Cu(111)", "what_changes": "the precursor"}, {"series": "Selective deposition: RuO₄ [ruthenium tetroxide] on a layer of each inhibitor on bare Cu(111)", "what_changes": "the inhibitor"}], "method": {"slab": "The slab was cut from the bulk crystal, with 4 atomic layers. The lowest 2 are held at the bulk's places. Its pattern was then repeated in a wider cell. Learned potentials proposed the layer's packing. For this record DFT relaxed all but the 54 held atoms of the slab's 171 (Cu₁₀₈C₁₈O₁₈F₂₇), in a periodic cell of 13.08 by 13.08 Å at 120° (1.48 nm²) that is 27.5 Å high. Those atoms and that height are the full layer's.", "dft": "Plane-wave PAW DFT, with a cutoff of 570 eV (around which the plane waves fade out), a 2×2 mesh of k-points shifted from Γ by 0.5 and 0.5 of a step, Gaussian smearing of 0.2 eV and a dipole correction. Each gas is one molecule in a box, at the same cutoff. Structures were converged on r²SCAN+rVV10's own forces, to 0.05 eV/Å, or at worst 0.1, unless a doubt says otherwise, by our optimiser, in which a learned potential only chooses the next point. Each energy is then a single point with a search for lower electronic states, magnetic ones included. The values in optB88-vdW and rev-vdW-DF2 are such single points on r²SCAN+rVV10's structures, and not those methods' own minima or saddles.", "search": "The structures were proposed by the potential PET-MAD (PET-MAD-S 1.6, learned from r²SCAN without spin), with D3(BJ) added. For binding, the whole precursor was dropped on the layer from up to 32 starts, and the lowest were briefly annealed with the layer. A reaction's own start counts as bound too, unless the potential's way in to it has a hump that would hinder it. A lower start behind such a hump is noted, or listed as a reaction if it binds by over 1.8 eV. Each search's energies count from the lowest, in DFT, of a few forms of the layer alone, among them any lower one that it had itself made. These reactions were searched, unless a note says otherwise: the sort that is fastest on the clean face and up to two others, at the roomiest places that the layer leaves, and the likeliest of a few sorts of attack on the inhibitor. For each, the precursor was lowered into the layer from up to 32 starts, held with its bonds half made, and annealed. The lowest structures were climbed to saddles, or scanned along those bonds. Where the top was low, the precursor was also drawn back out by stages, to look for a higher point on its way in. DFT then converged the best path's top and its products, but didn't follow the path between them. A saddle has a negative curvature in DFT along the reacting bonds, and may have soft unstable motions besides. Where none was reached, the top is a structure that springs held, without the springs' energy, which can lie above or below the true saddle. Where the way in has a top too, the values are for the one whose free energy at 500 K is estimated to be higher, and each rate takes whichever is higher by its own method and temperature. A second learned potential also annealed some of the best structures, and its structure is used where DFT found that clearly lower. A lower pose or path, or another reaction altogether, may exist.", "states": "All of these are r²SCAN+rVV10's, unless a key names another method. An atom's number is its place in the cell, and a bonded neighbour is any atom within about 1.3 times the sum of the covalent radii, which at a saddle can be a mere contact. Energies count from the surface before the step, with any arriving gas far away. Atoms' moments are Hirshfeld's. The dipole is the whole cell's, and is positive where its positive end is on top. The room above a site is the mean distance to the inhibitors' nearest heavy atom from points 1.5, 3 and 4.5 Å above it, each counted up to 6 Å. Positions are those of the precursor and the atoms that hold it, with the vacuum along +z.", "rates": "Rates are by transition-state theory, from each named method's energies on r²SCAN+rVV10's structures, with a value for each temperature. The spread is the range of the methods' logarithms. rev-vdW-DF2 and optB88-vdW are close kin, so their agreement shows little. Gases are ideal, with their translation, rigid rotation, symmetry number and spin. Vibrations from the clean face are r²SCAN+rVV10's harmonic ones for the same sort of state without the inhibitor, so they leave out any entropy that crowding takes. Estimated vibrations come from a rule of ours, which turns a gas's rigid motions into soft vibrations and is fitted to calculated ones, so their prefactors are only typical ones. On 919 calculated states, most of them outside that fit, it misses the free energy's thermal part by 12% on average (about 13-fold in a rate at 280 °C), and by far more with bulky ligands, so it's shifted to match a like calculated state where there is one. Every site is taken to cover 0.2 nm², to match the calculated one, to ignore its neighbours and to trap each molecule that strikes it while it's empty. Desorption follows from that by detailed balance. “At once” marks a constant over kT/h, about 10¹³ s⁻¹, where this theory fails and no spread is given. A reaction's rate is how fast an unreacted site is converted for good, if that were its only reaction. A product can fall back until its by-product leaves, or until a further step uses it up, which is assumed to take a second. Only the time that a site spends unreacted is counted, so a rate can exceed that step's. The rate includes the wait for a molecule, so it can't exceed the collisions, and methods that all reach that limit may still differ on the barrier. Tunnelling, other conformers and a weakly bound molecule's free gliding are left out, so the spread isn't the whole error. These are single steps on an ideal face, and not rates of growth."}, "known_errors": ["This method's transition states missed our check against measurements: r²SCAN+rVV10 put 18 of 19, mostly of small molecules on silicon and metals, lower against the gas than experiments do, and was off by 0.38 eV on average (76% of their mean size, or 3.7 decades in a rate at 250 °C), and rev-vdW-DF2 by 0.30 eV (59%). A second check judged r²SCAN+rVV10's mean errors by pass marks that we fixed beforehand. Its measurements are mostly of small molecules, and its desorptions mostly of weakly bound ones, near 200 K. The 55 free-energy barriers to desorption from metals were 22% off, mostly too high, which passes, but is no better than guessing one value for all (rev-vdW-DF2 was 30% off, mostly too low, and misses). Without Au and Ag r²SCAN+rVV10's error is 32%, which would miss. The 31 on bare oxides and graphite were 18% off, which passes (rev-vdW-DF2 was 29% off, and misses). The 20 prefactors of desorption were 1.5 decades off, mostly too high, which only just passes, but is no better than guessing one value for all. The 16 free-energy barriers to a first reaction on metals were 26% off, mostly too low, which misses (rev-vdW-DF2 was 26% off, mostly too low, and misses). The 14 free-energy barriers to a layer's decomposition on metals were 51% off, mostly too high, which misses, and is no better than guessing one value for all (rev-vdW-DF2 was 50% off, and misses). The worst was four times too high, in a perfect layer that left its fragments no free site, and 3 more layers gave no value. The 10 chances that a precursor reacts at a collision were 4.2 decades off, too high in 8, which misses, and is no better than guessing one value for all (rev-vdW-DF2 was 4.0 decades off, too high in 8, and misses). About half of those references are our estimates from the dose that saturates a face, whereas the calculation is for its best site. The 12 chances that H₂ or CH₄ reacts at a collision with a metal were 1.6 decades off, too high in 12, which passes (rev-vdW-DF2 was 1.0 decades off, too high in 10, and passes). The 43 full layers' densities were 27% off, which misses. On metals the outcome was right for 42 of 43 molecules that react on heating, and 18 of 27 that leave whole, which misses. Another 5 of its slowest cases hadn't ended. No rate was checked for a precursor of Mo, Ru or Hf, on a native oxide, or for any precursor on a layer.", "The layer is one packing in a small periodic cell, on an ideal slab, and a missing molecule repeats in every cell. A real layer has a range of gaps, and boundaries and dirt, and can spread aside to make room. A co-reactant can also change it, as by hydrolysing a silane's remaining ligands. So these numbers don't say whether a real film grows. No barrier in a layer has been checked against a measurement.", "Forty cases on layers were searched again, from another seed and with twice the effort. In r²SCAN+rVV10, 76 bound states moved by 0.06 eV on average (5% of the binding), and three were lower by 0.2 to 0.9 eV. 126 reactions' tops moved by 0.15 eV (13% of their mean distance from the gas's level): 12 were lower by 0.2 to 1.3 eV, and 14 higher by 0.2 to 1.0. So the fastest rate at 250 °C moved over a hundredfold on 17 of 75 faces. Both searches share their potentials and their rules for sites, and can miss the same path.", "Outside the rates, energies are electronic ones, extrapolated to no smearing, with no zero-point, thermal or entropy terms and no spin–orbit coupling. They hold for this slab and coverage, and the slab's size wasn't varied for this case.", "These are calculated steps on ideal slabs, and no forecast of whether or where a film grows, even where the methods agree. A rule that we built on such steps called 22 of 50 published cases of selective deposition rightly (44%), where always saying “no selectivity” gets 25."], "on_the_full_layer": {"the_layer_alone": {"room_above_the_roomiest_site_Å": 1.3, "work_function_eV": 6.32, "dipole_e_Å": -1.14}, "binding": {"doubts": ["Some of these results are doubtful; see the notes after them."], "value": {"quantity": "adsorption energy of the whole precursor, which is negative where it binds", "eV": {"r²SCAN+rVV10": -0.27, "optB88-vdW": -0.34, "rev-vdW-DF2": -0.2}, "agreement": "The slab's 3 methods with dispersion agree on the sign, and span 0.14 eV, or 52% of r²SCAN+rVV10's value."}, "held_by": "no bond or hydrogen bond, going by distances", "shortest_distances_Å": {"its Ru to an inhibitor's F": 3.17}, "height_of_its_Ru_above_the_undisturbed_layer's_highest_heavy_atom_Å": 2.9, "bader_charge_of_the_bound_molecule_e": 0.0, "notes_on_the_results": {"doubts": ["The whole precursor also has a lower state between the inhibitors. In r²SCAN+rVV10 it lies at -1.44 eV from the gas, and a held structure on that way in at +2.08. The rates don't wait in it, and so may be too high where it's cool."]}}, "reactions": [{"sort": "scission of its Ru–O bond", "equation": "RuO₄ → RuO₃* + O*", "outcome": "Its products didn't keep their bonds as DFT relaxed them."}], "not_searched": ["No attack on the inhibitor was searched, since none of the usual sorts suits it and this precursor."], "rates": {"celsius": [150, 250, 350], "gas_pressure_Pa": 10, "log10_collisions_with_a_site_per_second": [4.3, 4.3, 4.2], "the_whole_molecule": {"vibrations": "estimated", "entropy_of_adsorption_J_per_mol_K_at_250_C_and_1_bar": -141, "desorption": {"log10_rate_constant_per_second": {"r²SCAN+rVV10": ["at once", "at once", "at once"], "rev-vdW-DF2": ["at once", "at once", "at once"], "optB88-vdW": [12.7, "at once", "at once"]}}, "log10_share_of_sites_taken_if_it_did_not_react": {"r²SCAN+rVV10": [-9.3, -9.7, -9.9], "rev-vdW-DF2": [-10.0, -10.3, -10.5], "optB88-vdW": [-8.4, -9.0, -9.4], "spread": [1.6, 1.3, 1.1]}}}, "notes_on_the_results": {"doubts": ["No reaction with lasting products was found, which doesn't show that there is none."]}}, "on_the_layer_with_one_molecule_missing": {"the_layer_alone": {"room_above_the_roomiest_site_Å": 2.5, "work_function_eV": 6.23, "dipole_e_Å": -1.06}, "binding": {"doubts": ["Some of these results are doubtful; see the notes after them."], "value": {"quantity": "adsorption energy of the whole precursor, which is negative where it binds", "eV": {"r²SCAN+rVV10": -3.52, "optB88-vdW": -2.61, "rev-vdW-DF2": -2.4}, "agreement": "The slab's 3 methods with dispersion agree on the sign, and span 1.12 eV, or 32% of r²SCAN+rVV10's value."}, "held_by": "bonding of its O to the face's Cu and bonding of its Ru to the face's Cu", "shortest_distances_Å": {"its O to the face's Cu": 1.94}, "height_of_its_Ru_above_the_undisturbed_layer's_highest_heavy_atom_Å": -2.3, "bader_charge_of_the_bound_molecule_e": -1.7, "notes_on_the_results": {"doubts": ["The search moved inhibitors by up to 2.0 Å across the face, and the energies include that. No barrier to those moves was calculated, so the layer may block more than this shows."]}}, "reactions": [{"sort": "scission of its Ru–O bond", "equation": "RuO₄ → RuO₃* + O*", "outcome": "DFT converged a saddle, which in the learned potential leads from the whole precursor to the products.", "doubts": ["Some of these results are doubtful; see the notes after them."], "values": [{"quantity": "energy of the saddle, from the layer and the gas apart", "eV": {"r²SCAN+rVV10": -2.52, "optB88-vdW": -1.6, "rev-vdW-DF2": -1.42}, "agreement": "The slab's 3 methods with dispersion agree on the sign, and span 1.10 eV, or 44% of r²SCAN+rVV10's value."}, {"quantity": "barrier, from the bound precursor to the saddle", "eV": {"r²SCAN+rVV10": 1.0, "optB88-vdW": 1.01, "rev-vdW-DF2": 0.98}, "agreement": "The slab's 3 methods with dispersion span 0.03 eV, or 3% of r²SCAN+rVV10's value."}, {"quantity": "that top less the same reaction's on the clean face, each from its own reactants apart, in its own cell and at its own best site, which needn't be the same one", "eV": {"r²SCAN+rVV10": 0.29, "optB88-vdW": 0.29, "rev-vdW-DF2": 0.38}, "agreement": "The slab's 3 methods with dispersion agree on the sign, and span 0.09 eV, or 31% of r²SCAN+rVV10's value."}, {"quantity": "reaction energy with all the products on the surface, from the layer and the gas apart", "eV": {"r²SCAN+rVV10": -2.88, "optB88-vdW": -1.97, "rev-vdW-DF2": -1.78}, "agreement": "The slab's 3 methods with dispersion agree on the sign, and span 1.10 eV, or 38% of r²SCAN+rVV10's value."}], "notes": ["In rev-vdW-DF2 the atoms' moments differ much from r²SCAN+rVV10's in the reaction's top."], "states": [{"state": "the reaction's top", "energy_eV": -2.52, "lengths_Å": {"Ru165–O166": 2.41, "Ru165–Cu99": 2.56, "O166–Cu99": 1.89}, "height_of_its_Ru_above_the_undisturbed_layer's_highest_heavy_atom_Å": -2.6, "bonded_neighbours_Å": {"Cu99": "O166 1.89, 9 Cu at 2.38 to 2.58, Ru165 2.56", "Ru165": "O167 1.65, O168 1.90, O169 1.91, Cu99 2.56, Cu95 2.73, Cu108 2.90", "O166": "Cu99 1.89, Cu82 1.92, Cu94 1.99"}, "bader_charges_e": {"Cu99": 0.19, "Ru165": 1.69, "O166": -1.0}, "moments_muB": {"cell": 1.24, "Cu99": 0.0, "Ru165": 0.83, "O166": 0.04}, "work_function_eV": 6.57, "dipole_e_Å": -1.34}, {"state": "the products on the surface", "energy_eV": -2.88, "lengths_Å": {"Ru165–O166": 3.3, "Ru165–Cu99": 2.63, "O166–Cu99": 1.88}, "height_of_its_Ru_above_the_undisturbed_layer's_highest_heavy_atom_Å": -2.5, "bonded_neighbours_Å": {"Cu99": "O166 1.88, 9 Cu at 2.44 to 2.61, Ru165 2.63", "Ru165": "O167 1.63, O169 1.85, O168 1.91, Cu95 2.59, Cu99 2.63, Cu108 2.92", "O166": "Cu94 1.85, Cu82 1.85, Cu99 1.88"}, "bader_charges_e": {"Cu99": 0.28, "Ru165": 1.52, "O166": -0.98}, "work_function_eV": 6.53, "dipole_e_Å": -1.3}], "positions_Å": {"the reaction's top": "Cu82 -1.45 5.06 12.16; Cu90 -5.81 10.00 12.18; Cu94 -3.64 3.80 12.24; Cu95 -3.59 8.85 12.02; Cu99 -3.70 6.28 11.93; Cu100 -1.45 7.52 12.08; Cu108 -5.80 7.51 12.11; Ru165 -3.87 7.32 14.27; O166 -2.94 5.29 13.35; O167 -3.91 6.71 15.80; O168 -2.41 8.30 13.56; O169 -5.09 8.61 13.55"}, "notes_on_the_results": {"doubts": ["The search moved inhibitors by up to 2.2 Å across the face, and the energies include that. No barrier to those moves was calculated, so the layer may block more than this shows."]}}], "not_searched": ["No further reaction was searched, since in the learned potential the precursor reacts freely with the face itself."], "note_on_the_rates": "The bound precursor hardly leaves at these temperatures, so its metal is taken up however slowly it then reacts.", "rates": {"celsius": [150, 250, 350], "gas_pressure_Pa": 10, "log10_collisions_with_a_site_per_second": [4.3, 4.3, 4.2], "the_whole_molecule": {"vibrations": "estimated", "entropy_of_adsorption_J_per_mol_K_at_250_C_and_1_bar": -172, "desorption": {"log10_prefactor_per_second_at_250_C": 17.0, "arrhenius_activation_energy_eV_at_250_C": {"r²SCAN+rVV10": 3.5, "rev-vdW-DF2": 2.38, "optB88-vdW": 2.6}, "log10_rate_constant_per_second": {"r²SCAN+rVV10": [-24.7, -16.7, -11.3], "rev-vdW-DF2": [-11.4, -5.9, -2.3], "optB88-vdW": [-13.9, -8.0, -4.0], "spread": [13.3, 10.8, 9.0]}}, "log10_share_of_sites_taken_if_it_did_not_react": {"r²SCAN+rVV10": [0.0, 0.0, 0.0], "rev-vdW-DF2": [0.0, 0.0, 0.0], "optB88-vdW": [0.0, 0.0, 0.0], "spread": [0.0, 0.0, 0.0]}}, "reactions": [{"equation": "RuO₄ → RuO₃* + O*", "note": "By r²SCAN+rVV10 at 150 °C its product mostly falls back, so its rate rests on the assumed further step, and would be higher if that is quicker, as when its parts move apart on the metal or one of them desorbs.", "vibrations": "from the clean face and estimated", "over_its_transition_state_from_the_bound_molecule": {"log10_prefactor_per_second_at_250_C": 13.2, "arrhenius_activation_energy_eV_at_250_C": {"r²SCAN+rVV10": 1.04, "rev-vdW-DF2": 1.02, "optB88-vdW": 1.05}, "log10_rate_constant_per_second": {"r²SCAN+rVV10": [0.8, 3.2, 4.8], "rev-vdW-DF2": [1.0, 3.3, 4.9], "optB88-vdW": [0.7, 3.1, 4.7], "spread": [0.3, 0.2, 0.2]}}, "log10_reverse_rate_constant_per_second": {"r²SCAN+rVV10": [8.2, 9.0, 9.5], "rev-vdW-DF2": [8.1, 9.0, 9.5], "optB88-vdW": [8.2, 9.0, 9.5], "spread": [0.1, 0.0, 0.0]}, "log10_rate_of_first_reaching_its_product_per_site_per_second": {"r²SCAN+rVV10": [0.8, 3.1, 4.1], "rev-vdW-DF2": [1.0, 3.3, 4.1], "optB88-vdW": [0.7, 3.0, 4.1], "spread": [0.3, 0.3, 0.0]}, "log10_rate_per_site_per_second": {"r²SCAN+rVV10": [-7.4, -5.8, -4.8], "rev-vdW-DF2": [-7.1, -5.6, -4.6], "optB88-vdW": [-7.5, -5.9, -4.8], "spread": [0.4, 0.3, 0.2]}}]}}, "run_times": ["annealing of the layer with the learned potential PET-MAD and D3(BJ), 2 runs (164 to 171 atoms): 449 to 722 s each on 16 vCPUs (AMD EPYC).", "search for the precursor's poses on the layer with the learned potential PET-MAD and D3(BJ), 2 runs (169 to 176 atoms): 780 to 1,422 s each on 16 vCPUs (AMD EPYC).", "search for the precursor's reaction in the layer with the learned potential PET-MAD and D3(BJ), 2 runs (169 to 176 atoms): 4,977 to 7,755 s each on 16 vCPUs (AMD EPYC).", "r²SCAN+rVV10 relaxation of a molecule in the DFT code, with the learned potential PET-MAD choosing the steps (5 atoms): 20 s on 8 vCPUs (AMD EPYC).", "r²SCAN+rVV10 single point of a molecule in the DFT code, with a search for lower electronic states (5 atoms): 37 s on 8 vCPUs (AMD EPYC).", "r²SCAN+rVV10 relaxation, with the learned potential PET-MAD choosing the steps, 10 runs (164 to 176 atoms): 113 to 1,333 s each on 16 vCPUs (AMD EPYC, Intel Xeon).", "anneals by molecular dynamics, and relaxations with a learned potential, and not DFT, 4 runs (169 to 176 atoms): 135 to 197 s each on one shared H100.", "r²SCAN+rVV10 single point, with a search for lower electronic states, 7 runs (164 to 176 atoms): 1,926 to 9,692 s each on 16 vCPUs (AMD EPYC, Intel Xeon).", "r²SCAN+rVV10 held relaxation, with the learned potential PET-MAD choosing the steps (176 atoms): 624 s on 16 vCPUs (Intel Xeon).", "a run of the DFT code that needed more memory, 5 runs (176 atoms): 371 to 1,310 s each on 16 vCPUs (AMD EPYC).", "r²SCAN+rVV10 single point, with a search for lower electronic states, 2 runs (169 to 176 atoms): 928 to 1,468 s each on 32 vCPUs (AMD EPYC).", "rev-vdW-DF2 single point, with a search for lower electronic states, 3 runs (164 to 171 atoms): 955 to 3,885 s each on 16 vCPUs (AMD EPYC, Intel Xeon).", "optB88-vdW single point, with a search for lower electronic states, 3 runs (164 to 171 atoms): 679 to 2,318 s each on 16 vCPUs (AMD EPYC, Intel Xeon).", "rev-vdW-DF2 single point of a molecule in the DFT code, with a search for lower electronic states (5 atoms): 24 s on 8 vCPUs (Intel Xeon).", "optB88-vdW single point of a molecule in the DFT code, with a search for lower electronic states (5 atoms): 24 s on 8 vCPUs (Intel Xeon).", "rev-vdW-DF2 single point, with a search for lower electronic states, 5 runs (169 to 176 atoms): 797 to 1,744 s each on 32 vCPUs (AMD EPYC, Intel Xeon).", "optB88-vdW single point, with a search for lower electronic states, 5 runs (169 to 176 atoms): 385 to 3,048 s each on 32 vCPUs (AMD EPYC, Intel Xeon).", "r²SCAN+rVV10 search for a saddle in the DFT code, with the learned potential PET-MAD choosing the steps, 2 runs (169 atoms): 1,447 to 2,940 s each on 16 vCPUs (Intel Xeon).", "r²SCAN+rVV10 search for a saddle in the DFT code, with the learned potential PET-MAD choosing the steps (169 atoms): 1,740 s on 32 vCPUs (Intel Xeon)."]}